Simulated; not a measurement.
{"guest": "S", "face": "Ir(100)", "about": "S in place of Ir, from the face inwards. That bears on whether it gathers at the face of a growing film of Ir, or is buried in it. The real clean face rebuilds into a denser layer, for which this cell has no room.", "method": "Plane-wave PAW DFT in VASP 6.6.1, with its usual datasets at 450 eV. rev-vdW-DF2 made the structures, from the proposals of the learned potential PET-MAD. RPBE, BEEF-vdW and r²SCAN+rVV10 are single points on those, with all lengths scaled to each one's own lattice. The face is an ideal one, in a small cell with no other defect, and energies are electronic unless they say otherwise. The slab is Ir48, 9.6 Å thick with its lowest 16 atoms held, in a cell of 0.60 nm² by 23.2 Å. Its k-mesh is 3×3 for structures and 5×5 for energies, which are extrapolated from a Gaussian smearing of 0.2 eV, and have a dipole correction. The slab's runs have no spin, and each state was tested for a magnet from one start in rev-vdW-DF2. Against rev-vdW-DF2's, lengths are +0.7% in RPBE, +0.6% in BEEF-vdW, -0.4% in r²SCAN+rVV10. The guest is counted from H2S less H2, in the gas, and the atom that it replaces from solid Ir.", "search": "One Ir atom was replaced in each of 3 of its planes. At each site, PET-MAD relaxed 32 starts up to 1.5 Å off the site, and DFT the lowest one or two that stayed within 2.4 Å of it and left the other atoms on theirs. Any structure in which whole planes of the film had slid was set aside, even if lower, since these values are for the unfaulted film. The guest may be lower between the atoms, on top of the face, or where a neighbour has filled the site, none of which is sought here, and nor is any barrier.", "known_errors": ["Our check against measurements, mostly quoted ones, had only lone atoms in pure metals, with no halogen and only two on a lattice site. It added the interstitials' zero-point energies. For the deepest H's energy against the enthalpy of solution in the bulk, in 14 cases (H), rev-vdW-DF2 was off by a mean 0.11 eV (24% of their mean size), and by 21% in the changes between them, which met our mark. The first figure is 42% in RPBE, 52% in BEEF-vdW and 23% in r²SCAN+rVV10. For the face's state against the deepest, beside the enthalpy of segregation, in 15 cases (C, S, Si and H), rev-vdW-DF2 was off by a mean 0.29 eV (23% of their mean size), and by 56% in the changes between them, which missed our mark. The first figure is 25% in RPBE, 25% in BEEF-vdW and 30% in r²SCAN+rVV10. Those on a lattice site were off by 0.70 eV (50%) and 0.75 eV (79%), against measurements that we had marked beforehand as weak.", "In random samples, the differences between a case's states and tops moved by a mean 0.01 eV (1% of their mean size) and at most 0.10 eV, in 174 cases, with two more k-points each way in rev-vdW-DF2. Lone atoms' formation energies then moved by a mean 0.01 eV (1% of their mean size) and at most 0.14 eV, in 171 cases. The Bader charges' grid wasn't tested.", "Our DFT code, a second code with its own datasets, differed on the energies between states and tops by a mean 0.02 eV (1% of their mean size) and at most 0.14 eV, in 122 cases, and in r²SCAN+rVV10 by a mean 0.02 eV (1% of their mean size) and at most 0.15 eV, in 122 cases. It didn't repeat the formation energies.", "On lattice sites, a larger slab moved those differences in rev-vdW-DF2 by a mean 0.11 eV (13% of their mean size) and at most 0.53 eV, in 18 cases, and the formation energies by a mean 0.09 eV (5% of their mean size) and at most 0.59 eV, in 20 cases.", "Between the atoms, a larger slab moved those differences in rev-vdW-DF2 by a mean 0.08 eV (4% of their mean size) and at most 0.37 eV, in 9 cases, and the formation energies by a mean 0.05 eV (4% of their mean size) and at most 0.20 eV, in 9 cases.", "With three times the starts, on the same potential, 1 of 119 states and 1 of 15 tops were new or over 0.05 eV lower."], "sites": [{"site_under_the_outermost_atoms_Å": 0.0, "outcome": "No minimum was found with the guest on that site. DFT's starts ended 2 with the guest over 2.4 Å from the site."}, {"site_under_the_outermost_atoms_Å": 1.8, "outcome": "No minimum was found with the guest on that site. DFT's starts ended 2 with the guest over 2.4 Å from the site."}, {"site_under_the_outermost_atoms_Å": 3.8, "the_guest_lies": "in the site", "formation_energy_eV": {"rev-vdW-DF2": 2.45, "RPBE": 2.96, "BEEF-vdW": 2.6, "r²SCAN+rVV10": 2.76, "range": "0.51 eV, 19% of their mean size", "signs": "agree"}, "in_rev-vdW-DF2": {"move_off_the_site_Å": 0.57, "height_over_the_clean_face's_outermost_atoms_Å": -3.75, "nearest_neighbours_Å": {"Ir": [2.4, 2.4, 2.4, 2.4, 2.83, 2.83, 2.83, 2.83]}, "bader_charge_e": -0.15, "largest_move_of_a_film_atom_Å": 0.05, "it_and_its_neighbours_Å": "S 0.00 0.00 -3.75; Ir 1.96 -1.37 -3.76; Ir 0.00 -1.37 -5.72; Ir -1.96 -1.37 -3.76; Ir 0.00 -1.36 -1.78; Ir 1.94 0.59 -1.79; Ir 1.95 0.59 -5.71; Ir -1.95 0.59 -5.71; Ir -1.94 0.59 -1.79"}}], "run_times": ["rev-vdW-DF2 single points on a crystal at several volumes in VASP (1 atoms): 359 s on 16 vCPUs (AMD EPYC).", "RPBE single points on a crystal at several volumes in VASP (1 atoms): 35 s on 16 vCPUs (AMD EPYC).", "BEEF-vdW single points on a crystal at several volumes in VASP (1 atoms): 226 s on 16 vCPUs (Intel Xeon).", "r²SCAN+rVV10 single points on a crystal at several volumes in VASP (1 atoms): 80 s on 16 vCPUs (AMD EPYC).", "a search with the learned potential PET-MAD, 4 runs (48 atoms): 39 to 73 s each on 16 vCPUs (AMD EPYC, Intel Xeon).", "rev-vdW-DF2 relaxation of a slab in VASP, with the learned potential PET-MAD choosing the steps, 8 runs (48 atoms): 438 to 1,588 s each on 16 vCPUs (AMD EPYC, Intel Xeon).", "rev-vdW-DF2 single point on a slab in VASP, with Bader's charges by critic2, 3 runs (48 atoms): 391 to 440 s each on 16 vCPUs (AMD EPYC).", "RPBE, BEEF-vdW and r²SCAN+rVV10 single points on a slab in VASP, 2 runs (48 atoms): 2,038 to 2,249 s each on 16 vCPUs (AMD EPYC, Intel Xeon).", "rev-vdW-DF2 test for spin in VASP, 2 runs (48 atoms): 1,022 to 1,065 s each on 16 vCPUs (AMD EPYC, Intel Xeon).", "rev-vdW-DF2 relaxation of a molecule, and its single points in four functionals, in VASP, 2 runs (2 to 3 atoms): 132 to 206 s each on 16 vCPUs (AMD EPYC)."]}